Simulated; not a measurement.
{"material": "amorphous As₃₅Sb₃₁Se₃₄", "nominal_atomic_percent": {"As": 35.0, "Sb": 31.0, "Se": 34.0}, "how_its_cells_were_made": "A learned potential (a NEP) cooled 6 melts of about 100 atoms (starting temperature 1200 K) at 0.7 K/ps, under 0.3 GPa, and another, PET-MAD, annealed them. VASP, in r²SCAN+rVV10 without spin, then relaxed each glass's atoms and volume at 0 K. The melts were cooled under a load, which was chosen to bring six trial glasses near their measured densities. So fast a quench leaves more disorder than a real glass has, and the composition may really crystallise or unmix.", "cell": "Number 6 of 6. One cell's values scatter about the glass's.", "atoms_in_the_cell": {"As": 35, "Sb": 31, "Se": 34}, "structure": {"method": "A learned potential's quench, last relaxed in r²SCAN+rVV10 by our DFT code.", "cubic_cell_side_angstrom": 14.192, "positions_angstrom": {"As": [[11.19, 5.04, 4.02], [6.34, 5.53, 2.84], [12.6, 6.79, 2.91], [5.58, 10.3, 9.65], [9.11, 10.7, 0.67], [0.04, 13.04, 3.67], [10.67, 3.74, 1.95], [4.61, 2.08, 12.36], [11.56, 7.5, 0.79], [2.08, 0.08, 4.43], [4.34, 7.07, 9.61], [1.91, 2.1, 2.99], [0.93, 12.07, 1.58], [1.08, 8.52, 2.99], [14.17, 9.84, 1.22], [13.26, 9.59, 4.78], [7.23, 3.24, 0.24], [12.47, 1.78, 2.83], [4.03, 4.26, 8.14], [10.28, 9.14, 2.19], [2.75, 10.11, 3.88], [3.28, 11.7, 2.11], [10.54, 11.52, 13.06], [11.84, 10.86, 3.2], [0.86, 11.3, 5.19], [1.91, 3.27, 8.83], [9.67, 5.88, 0.71], [6.76, 7.14, 10.09], [13.45, 3.71, 3.97], [3.71, 9.17, 10.79], [1.3, 9.49, 13.38], [8.08, 10.65, 6.59], [11.15, 10.71, 5.58], [13.97, 5.03, 1.9], [0.14, 1.61, 1.25]], "Sb": [[1.37, 13.73, 8.21], [3.47, 0.01, 13.56], [11.9, 4.09, 8.41], [12.77, 11.91, 8.68], [2.15, 6.38, 1.69], [6.79, 11.04, 11.92], [3.86, 10.25, 14.01], [8.98, 12.25, 10.56], [4.2, 3.54, 5.59], [6.0, 2.93, 9.29], [8.54, 12.83, 3.71], [7.01, 0.99, 13.01], [6.66, 5.1, 5.48], [12.28, 8.0, 7.65], [9.89, 4.63, 12.14], [4.98, 7.86, 3.19], [1.61, 9.87, 9.16], [4.61, 3.51, 0.52], [7.93, 8.77, 13.39], [13.19, 3.47, 13.54], [9.22, 1.06, 7.4], [11.06, 0.84, 11.3], [1.68, 5.03, 10.95], [5.72, 10.91, 5.35], [4.9, 12.89, 9.78], [1.65, 6.29, 7.39], [8.75, 6.63, 3.04], [12.06, 9.62, 11.79], [8.26, 2.56, 2.62], [0.02, 13.72, 13.6], [7.84, 8.02, 7.61]], "Se": [[5.77, 13.42, 0.29], [10.25, 2.4, 13.43], [5.64, 7.38, 6.32], [7.52, 5.1, 9.0], [2.22, 8.75, 6.86], [0.91, 1.17, 6.22], [13.59, 11.88, 11.12], [4.2, 5.46, 11.41], [6.8, 9.71, 3.26], [6.12, 13.33, 4.49], [1.58, 3.57, 13.05], [9.97, 2.86, 9.94], [2.5, 1.21, 9.88], [10.33, 8.44, 5.64], [4.06, 1.47, 2.1], [0.02, 7.98, 9.87], [3.55, 12.5, 7.53], [10.68, 10.34, 9.52], [13.49, 1.62, 11.54], [1.21, 7.14, 13.52], [11.77, 13.16, 0.19], [7.73, 12.46, 8.12], [12.39, 5.38, 11.9], [10.72, 6.37, 8.93], [10.43, 3.26, 6.45], [11.85, 0.08, 8.57], [13.41, 6.01, 6.39], [2.6, 5.57, 5.04], [9.77, 7.99, 11.81], [2.98, 12.53, 11.54], [4.72, 7.92, 0.55], [8.88, 0.23, 1.66], [9.92, 0.44, 4.97], [6.62, 1.84, 7.03]]}}, "density": {"method": "The volume that VASP's r²SCAN+rVV10 gave after the learned potential's quench.", "known_error": "It was about 4% under the measured density in 32 chalcogenide glasses and films.", "g_per_cm3": 5.28}, "thermal_conductivity": {"method": "Calculated by the harmonic theory of Allen and Feldman, in r²SCAN+rVV10 without spin, by our plane-wave PAW DFT code. That relaxed the cell's atoms again at its volume, to 0.003 eV/Å, and found its force constants by perturbation theory, at 300 eV and Γ. They were interpolated to 4×4×4 wavevectors, with the long-ranged forces of the Born charges. A mode's diffusivity sums its couplings to the others by the heat flux, and we gave that sum's delta function a Gaussian's standard deviation of 0.36 meV, which is four spacings of the lower half of the modes. The modes have Bose–Einstein statistics, and the structure is frozen at every temperature. Anharmonicity, the long free paths of sound waves, any electrons' heat and a film's interfaces are left out.", "known_error": "It usually reads low, and it failed its check on changes. For about 35 chalcogenide glasses and films at room temperature, it gave a median of about 0.75 of the measured value, and 0.6 to 1.15 for eight in ten. Most bulk selenides read about 0.7, as did Ge₂Sb₂Te₅, the best-measured film, while one laboratory's films and two Te-rich glasses mostly read high. It followed the changes among bulk Ge–Ga–Se glasses, but among like tellurides it did worse than assuming none. Other temperatures are unchecked, and many such glasses soften or crystallise below 600 K.", "at_300_k_w_per_m_k": 0.157, "along_x_y_and_z_at_300_k_w_per_m_k": [0.166, 0.158, 0.146], "by_temperature_w_per_m_k": {"100 K": 0.143, "150 K": 0.151, "200 K": 0.154, "250 K": 0.156, "300 K": 0.157, "400 K": 0.158, "500 K": 0.158, "600 K": 0.158}}, "dielectric_response": {"method": "Perturbation theory in r²SCAN+rVV10 by our DFT code, on one shifted k-point, with the ions' part from the harmonic modes at Γ. One soft mode can dominate that part in a cell.", "known_error": "These weren't checked against measurements, and defect levels in a quenched cell's gap can inflate them. In 99 chalcogenide cells the electronic constant was a median 6% above that of a method in VASP, and the static one 9%. In this cell, the program warned that the k-points may be too few for this response.", "electronic_dielectric_constant": 15.0, "static_dielectric_constant": 27.1, "mean_born_charges_e": {"As": -0.2, "Sb": 2.59, "Se": -2.15}}, "run_times": ["r²SCAN+rVV10 relaxation, perturbation theory with a field and Allen–Feldman sums in our DFT code (100 atoms): 1,092 s on 16 vCPUs (AMD EPYC)."]}